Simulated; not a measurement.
{"material": "amorphous SiO₂/largely crystalline HfO₂ with an oxide layer of 75% Tc and 25% Ba", "family": "dipole layers between amorphous silica and largely crystalline hafnia", "design": {"dopant": "Tc", "codopant": "Ba", "share": 25}, "added_cations_1e14_per_cm2": {"Ba": 1.81, "Tc": 5.44}, "method": "Learned potentials made this structure. NEP89 quenched the two films, and PET-MAD relaxed them, and then, with every mass set to 25 u, melted the middle of the stack at 5000 K, held it at 3200 K for 4.5 ps, cooled it to 1400 K in 9 ps and then to 100 K, and relaxed it. r²SCAN at 500 eV (PAW, Γ point, dipole correction) then relaxed it for up to 12 steps, towards 0.12 eV/Å. Atoms tagged 0 stayed where the potentials put them, and those tagged 2 moved as one body. The undoped stacks' and crystalline oxides' values were calculated beforehand in the DFT code, with the same PAW files. A threshold shift is the vacuum step of a blank, which is the same stack with a layer of HfO₂, less this stack's. In trials with Tc alone, no chain of bonds joined the silica to the hafnia in 8 of 11 cells. The shift of such a cell is that of two separate faces with the oxide between them, and not of a bonded gate stack.", "check_against_measurements": "This method missed its check: for six elements, differences between mean shifts were 0.32 V off, where 0.25 was allowed and predicting no change gives 0.44. That supports a large change's direction, and not its size. The other quantities are unchecked. No measured shift was compared for Ba. No measured shift was compared for Tc.", "limits": "There is no silicon channel, gate metal or fixed charge, and the layer was put at the interface by hand. The potentials have no explicit long-range electrostatics. PET-MAD's energies favour large dipoles more than r²SCAN's do, so it probably exaggerates differences between layers. The slab's free faces can set its gap. The melt's height is fixed by an assumed volume for each oxide, which the added thickness mostly repeats.", "note": "This is one small glass. Its step scatters from glass to glass by 0.6 to 1.2 V, depending on the layer, so only the mean of many is a prediction. A state's shares are as the DFT code divides it among the atoms, and another division would give other shares.", "zero_of_the_shifts": "The blank only adds HfO₂ to HfO₂, which should shift nothing, yet its vacuum step lies 0.26 ± 0.05 V from that of the stack with no layer, for an unknown cause. So the zero of these shifts is unsure by about that much, and those from the blank were mostly more negative than the measured ones.", "r2SCAN": {"vacuum_step_hafnia_less_silica_eV": -1.358, "slab_gap_eV": 1.3, "highest_filled_state_shares": {"Si": 0.07, "O": 0.93, "Hf": 0.0, "Tc": 0.0, "Ba": 0.0}, "lowest_empty_state_shares": {"Si": 0.01, "O": 0.49, "Hf": 0.0, "Tc": 0.49, "Ba": 0.01}, "threshold_shift_V": -0.734, "largest_force_left_eV_per_angstrom": 1.283, "dopants": {"Ba": {"effective_coordination_number": 5.27, "oxygen_bond_angstrom": 2.694, "share_of_its_oxygens_on_Si": 0.55, "share_of_its_oxygens_on_Hf": 0.0}, "Tc": {"effective_coordination_number": 3.88, "oxygen_bond_angstrom": 1.717, "share_of_its_oxygens_on_Si": 0.04, "share_of_its_oxygens_on_Hf": 0.29}}, "Si_O_Si_bridges": 46, "oxygens_on_one_Si": 4, "O_O_bonds": 0}, "structure_from_the_learned_potentials": {"cell_angstrom": [10.5, 10.5, 32.0], "elements": "Si O Si Si Si O O O O Si O O Si O O O O O Si O O Si O O Si Si O Si O Si O O O O Si O O Si O Si O O O Si Si O Si Si Si O Si O O O Si O O O O O O O O Si O O O O O Si O O O Hf Hf Hf Hf Hf Hf O Hf O Hf O O O O O Hf Hf O O O O Hf O O O Hf O O O O O Hf O O O O Hf Hf Hf Hf O O O O O O O O Hf O Hf O O O Hf O O O O Hf O O O O Hf O Hf O O Hf O O O O O Tc O Tc Ba O O O O O O O O O Tc O O Tc O Tc Ba O O Tc O O O O", "tags": "1111011000111011111000110010011000100100011110010011110001100100001101111212212111112121222112222111121212112122121122111121122111221122222212221111111111111111111111111111111", "positions_angstrom": [[8.819, 8.723, 12.146], [9.92, 8.141, 13.152], [6.074, 7.714, 11.858], [2.311, 7.321, 9.68], [8.864, 7.868, 6.531], [10.269, 2.032, 11.959], [1.606, 6.104, 10.512], [5.533, 2.681, 6.868], [7.373, 4.471, 6.228], [2.384, 2.802, 9.084], [2.8, 10.172, 12.82], [9.296, 3.966, 10.518], [5.063, 4.954, 11.884], [10.433, 10.126, 8.759], [4.404, 10.047, 10.524], [8.742, 1.178, 9.967], [8.944, 8.217, 10.597], [3.28, 1.772, 9.913], [7.867, 7.488, 9.591], [9.747, 3.645, 5.579], [7.304, 3.575, 8.672], [9.928, 2.061, 5.959], [5.995, 6.186, 12.366], [9.45, 5.533, 13.855], [4.35, 5.27, 8.988], [6.373, 3.944, 7.378], [2.476, 8.457, 10.804], [0.784, 9.171, 7.747], [3.167, 4.187, 8.869], [1.94, 5.564, 12.022], [1.099, 4.181, 12.129], [6.188, 0.344, 5.849], [8.029, 0.079, 7.695], [1.421, 7.861, 8.432], [0.168, 3.374, 11.111], [2.064, 2.247, 7.62], [4.922, 0.519, 8.202], [6.056, 2.045, 12.105], [10.311, 8.581, 6.61], [8.949, 4.845, 6.361], [3.718, 6.763, 9.067], [1.443, 6.541, 13.199], [9.116, 10.318, 12.244], [8.518, 4.524, 9.225], [4.647, 0.914, 9.757], [1.906, 10.106, 7.064], [2.13, 1.106, 6.487], [8.874, 1.263, 11.564], [5.07, 1.144, 6.702], [5.334, 5.141, 7.719], [3.518, 9.352, 11.674], [4.681, 8.381, 12.37], [5.805, 1.747, 10.501], [7.918, 5.904, 9.764], [7.746, 10.481, 6.089], [3.649, 1.097, 5.903], [9.071, 6.394, 5.856], [5.214, 4.912, 10.281], [7.688, 2.067, 12.232], [9.815, 1.931, 7.588], [0.899, 1.515, 5.488], [9.994, 8.806, 20.015], [9.45, 4.824, 7.918], [9.256, 0.728, 8.527], [8.181, 7.773, 8.016], [7.981, 8.925, 5.649], [3.507, 5.271, 12.223], [5.452, 0.975, 13.081], [8.751, 1.072, 5.372], [10.419, 6.717, 13.827], [6.418, 7.888, 10.259], [0.985, 2.963, 9.808], [6.893, 8.737, 20.999], [6.987, 9.099, 26.199], [5.272, 7.536, 21.399], [8.737, 6.515, 25.1], [5.235, 1.263, 25.098], [3.575, 4.685, 22.551], [5.235, 6.513, 25.101], [0.35, 7.308, 15.403], [6.888, 4.844, 22.58], [5.284, 2.115, 15.95], [8.829, 2.109, 21.004], [5.199, 6.261, 23.023], [1.734, 10.394, 26.569], [2.427, 9.257, 15.506], [10.49, 5.106, 24.621], [0.731, 0.457, 18.381], [10.486, 9.102, 26.2], [1.735, 6.513, 25.105], [10.483, 10.356, 24.616], [1.832, 0.955, 22.959], [8.856, 8.947, 22.51], [3.484, 10.351, 24.614], [10.486, 3.85, 26.202], [6.987, 2.376, 24.81], [1.734, 2.7, 26.625], [3.072, 3.651, 20.645], [3.215, 5.033, 19.191], [5.132, 0.863, 22.952], [8.492, 3.721, 22.202], [8.737, 7.951, 26.627], [4.646, 4.564, 14.837], [5.235, 10.392, 26.57], [6.9, 10.304, 22.438], [10.487, 7.632, 24.81], [3.405, 0.729, 17.747], [7.1, 1.205, 21.066], [8.734, 10.392, 26.574], [3.544, 10.092, 22.486], [8.737, 1.264, 25.099], [3.486, 9.1, 26.198], [8.574, 7.465, 21.163], [1.736, 7.953, 26.628], [5.394, 10.045, 19.138], [3.683, 6.051, 21.022], [6.988, 10.35, 24.614], [3.485, 7.626, 24.812], [1.776, 6.189, 22.846], [6.925, 6.158, 21.065], [2.669, 2.662, 15.229], [1.891, 7.295, 21.112], [10.486, 2.384, 24.807], [1.696, 2.329, 21.406], [8.716, 6.219, 22.961], [6.987, 7.626, 24.811], [8.733, 5.142, 26.571], [10.453, 10.145, 22.558], [8.788, 1.02, 22.955], [3.564, 8.59, 20.94], [5.236, 2.7, 26.624], [3.482, 5.099, 24.618], [10.45, 4.943, 22.465], [5.285, 3.726, 22.445], [6.984, 5.1, 24.616], [3.485, 2.377, 24.81], [5.234, 5.141, 26.574], [3.485, 3.848, 26.201], [8.738, 2.701, 26.627], [1.733, 1.265, 25.096], [1.535, 8.951, 22.322], [5.236, 7.951, 26.625], [6.986, 3.848, 26.199], [1.736, 5.143, 26.581], [10.404, 6.449, 21.095], [3.864, 4.107, 17.438], [6.859, 5.359, 17.07], [10.299, 2.644, 16.524], [1.771, 7.881, 16.314], [1.815, 3.643, 22.913], [10.298, 3.67, 17.879], [5.025, 9.927, 14.762], [1.426, 3.741, 18.53], [0.067, 0.964, 21.02], [3.248, 0.84, 20.692], [0.137, 3.509, 21.058], [5.543, 3.549, 12.462], [1.332, 8.415, 17.846], [9.373, 9.341, 17.193], [9.095, 3.117, 19.041], [8.616, 0.585, 19.125], [6.489, 6.765, 17.897], [6.134, 7.986, 16.76], [1.9, 6.391, 19.29], [4.116, 3.348, 15.856], [2.969, 6.7, 16.467], [9.859, 10.006, 18.665], [1.016, 0.78, 14.063], [5.046, 6.423, 18.894], [7.291, 8.456, 12.665], [4.318, 0.838, 19.171], [9.89, 5.214, 17.38], [5.209, 8.921, 22.838], [7.851, 7.229, 18.859], [5.186, 2.272, 19.078]]}, "structure_after_r2SCAN": {"cell_angstrom": [10.5, 10.5, 32.0], "elements": "Si O Si Si Si O O O O Si O O Si O O O O O Si O O Si O O Si Si O Si O Si O O O O Si O O Si O Si O O O Si Si O Si Si Si O Si O O O Si O O O O O O O O Si O O O O O Si O O O Hf Hf Hf Hf Hf Hf O Hf O Hf O O O O O Hf Hf O O O O Hf O O O Hf O O O O O Hf O O O O Hf Hf Hf Hf O O O O O O O O Hf O Hf O O O Hf O O O O Hf O O O O Hf O Hf O O Hf O O O O O Tc O Tc Ba O O O O O O O O O Tc O O Tc O Tc Ba O O Tc O O O O", "tags": "1111011000111011111000110010011000100100011110010011110001100100001101111212212111112121222112222111121212112122121122111121122111221122222212221111111111111111111111111111111", "positions_angstrom": [[8.756, 8.752, 12.103], [9.957, 8.336, 13.112], [6.098, 7.607, 11.859], [2.292, 7.284, 9.666], [8.864, 7.868, 6.531], [10.236, 2.002, 11.954], [1.565, 6.055, 10.456], [5.533, 2.681, 6.868], [7.373, 4.471, 6.228], [2.384, 2.802, 9.084], [2.869, 10.055, 12.841], [9.317, 3.926, 10.496], [5.028, 4.925, 11.877], [10.433, 10.126, 8.759], [4.374, 9.991, 10.487], [8.709, 1.192, 9.948], [8.93, 8.247, 10.569], [3.281, 1.759, 9.904], [7.873, 7.467, 9.583], [9.747, 3.645, 5.579], [7.304, 3.575, 8.672], [9.928, 2.061, 5.959], [6.022, 6.091, 12.402], [9.275, 5.738, 13.077], [4.35, 5.27, 8.988], [6.373, 3.944, 7.378], [2.449, 8.395, 10.816], [0.784, 9.171, 7.747], [3.167, 4.187, 8.869], [1.912, 5.543, 11.973], [1.141, 4.129, 12.147], [6.188, 0.344, 5.849], [8.029, 0.079, 7.695], [1.421, 7.861, 8.432], [0.173, 3.355, 11.134], [2.064, 2.247, 7.62], [4.922, 0.519, 8.202], [6.021, 2.019, 12.136], [10.311, 8.581, 6.61], [8.949, 4.845, 6.361], [3.718, 6.763, 9.067], [1.364, 6.558, 13.112], [8.921, 10.364, 12.21], [8.531, 4.506, 9.227], [4.629, 0.878, 9.758], [1.906, 10.106, 7.064], [2.13, 1.106, 6.487], [8.799, 1.331, 11.54], [5.07, 1.144, 6.702], [5.334, 5.141, 7.719], [3.539, 9.261, 11.645], [4.693, 8.279, 12.315], [5.786, 1.671, 10.54], [7.957, 5.891, 9.772], [7.746, 10.481, 6.089], [3.649, 1.097, 5.903], [9.071, 6.394, 5.856], [5.213, 4.904, 10.28], [7.647, 2.189, 12.198], [9.815, 1.931, 7.588], [0.899, 1.515, 5.488], [9.289, 7.829, 20.009], [9.45, 4.824, 7.918], [9.256, 0.728, 8.527], [8.181, 7.773, 8.016], [7.981, 8.925, 5.649], [3.491, 5.349, 12.198], [5.532, 0.924, 13.147], [8.751, 1.072, 5.372], [10.288, 6.75, 13.538], [6.421, 7.821, 10.264], [1.002, 2.934, 9.84], [5.495, 7.669, 20.577], [5.56, 8.004, 25.761], [3.832, 6.486, 20.897], [7.31, 5.42, 24.662], [3.808, 0.168, 24.66], [2.107, 3.682, 22.08], [3.808, 5.417, 24.663], [-0.018, 6.996, 15.236], [5.4, 3.757, 22.137], [4.825, 1.815, 16.095], [7.41, 0.987, 20.653], [3.736, 5.194, 22.55], [0.307, 9.298, 26.131], [2.258, 8.733, 15.372], [9.063, 4.011, 24.183], [-0.433, -0.309, 18.154], [9.059, 8.006, 25.762], [0.308, 5.418, 24.667], [9.056, 9.26, 24.178], [0.393, -0.101, 22.532], [7.445, 7.877, 22.122], [2.057, 9.255, 24.176], [9.059, 2.754, 25.764], [5.56, 1.281, 24.372], [0.306, 1.604, 26.187], [1.523, 2.625, 20.185], [1.571, 4.045, 18.757], [3.744, -0.195, 22.54], [7.016, 2.636, 21.776], [7.31, 6.855, 26.189], [4.108, 4.146, 14.764], [3.808, 9.296, 26.132], [5.472, 9.202, 22.008], [9.06, 6.536, 24.372], [2.052, 0.768, 17.581], [5.687, 0.086, 20.606], [7.307, 9.297, 26.136], [2.135, 9.027, 22.071], [7.31, 0.168, 24.661], [2.059, 8.004, 25.76], [7.174, 6.35, 20.853], [0.309, 6.858, 26.19], [3.926, 9.482, 18.455], [2.224, 5.024, 20.477], [5.561, 9.254, 24.176], [2.058, 6.53, 24.374], [0.348, 5.135, 22.364], [5.526, 5.083, 20.641], [2.347, 2.045, 14.858], [0.383, 6.371, 20.658], [9.058, 1.288, 24.369], [0.251, 1.267, 21.009], [7.284, 5.121, 22.548], [5.56, 6.531, 24.373], [7.306, 4.046, 26.133], [9.099, 9.009, 22.111], [7.414, -0.053, 22.49], [2.105, 7.585, 20.527], [3.809, 1.604, 26.186], [2.055, 4.003, 24.18], [9.035, 3.846, 22.033], [3.79, 2.675, 21.968], [5.556, 4.005, 24.178], [2.058, 1.281, 24.372], [3.807, 4.045, 26.136], [2.058, 2.753, 25.763], [7.31, 1.605, 26.189], [0.306, 0.17, 24.658], [0.245, 7.866, 22.166], [3.809, 6.855, 26.187], [5.559, 2.752, 25.761], [0.309, 4.047, 26.143], [8.956, 5.318, 20.664], [2.876, 3.6, 17.227], [5.561, 4.716, 16.967], [9.102, 1.469, 15.97], [1.452, 7.445, 16.171], [0.354, 2.596, 22.488], [8.909, 2.515, 17.303], [4.849, 9.749, 14.684], [0.019, 2.856, 17.966], [-1.319, -0.13, 20.59], [1.92, -0.096, 20.34], [-1.338, 2.408, 20.624], [5.387, 3.484, 12.455], [1.068, 7.993, 17.71], [8.702, 8.041, 17.215], [7.802, 1.872, 18.47], [7.401, -0.763, 18.839], [5.458, 6.222, 17.709], [5.34, 7.425, 16.512], [0.414, 5.559, 18.769], [3.562, 2.901, 15.73], [2.469, 6.108, 16.302], [8.931, 8.989, 18.585], [0.712, 0.222, 13.855], [4.008, 6.241, 18.691], [7.288, 8.378, 12.677], [3.048, 0.358, 18.913], [8.322, 3.963, 16.732], [3.797, 7.868, 22.371], [6.91, 6.441, 18.652], [4.059, 1.685, 19.146]]}, "run_times": ["melt and quench of 2 cells with the learned potential PET-MAD, 64 runs (175 atoms): 2,248 to 10,662 s each on 4 vCPUs (AMD EPYC, Intel Xeon).", "r²SCAN relaxation, 127 runs (175 atoms): 218 to 2,602 s each on 16 vCPUs (AMD EPYC, Intel Xeon).", "HSE06 single point, 2 runs (175 atoms): 895 to 1,028 s each on 16 vCPUs (AMD EPYC)."]}